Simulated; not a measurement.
{"formula": "HfMnRuPt", "space_group": "F-43m", "property": "Mössbauer parameters", "of": {"nucleus": "99Ru"}, "method": {"name": "r²SCAN", "program": "dft", "known_error": "In our tests its isomer shifts missed 11 measured ones by 0.06 mm/s on average, of a range of 1.9."}, "notes": ["The parameters are for atoms at rest. Velocities are for the γ ray of 89.4 keV.", "The hyperfine field rests on the calculated magnetic order, leaves out its orbital and dipolar parts, which can be as large, and isn't given as a value. In our tests on two oxides, with parallel spins, it was 0.9 and 2.9 times the measured one.", "The isomer shift is against Ru metal, from the density at the nucleus by a straight line that is fitted to the measured shifts of 11 sites. Four of those are complex ions, which we calculated in salts of our own choice.", "The values leave out spin–orbit coupling.", "The remaining notes are on the crystal's structure and ground state.", "r²SCAN can give a metal moments that are too large, or that the real one lacks, and can choose the wrong order."], "structure": {"cell": {"a": 6.347}, "sites": [["Hf", "4a", 0, 0, 0], ["Mn", "4b", 0.5, 0.5, 0.5], ["Ru", "4c", 0.25, 0.25, 0.25], ["Pt", "4d", 0.75, 0.75, 0.75]], "relaxed_in": "r²SCAN", "starting_structure": "a calculated one from the Alexandria database"}, "values": {"sites": {"Ru": {"isomer_shift_mm_per_s": -0.36, "quadrupole_coupling_mm_per_s": 0, "contact_hyperfine_field_T": null}}}, "ground_state": {"method": "r²SCAN", "program": "dft", "energy_above_hull_meV_per_atom": 83, "magnetic_order": "ferromagnetic"}, "notes_on_the_results": {"notes": ["At Ru the calculation gives a contact hyperfine field of −25.2 T, counted as positive along the crystal's net spin moment.", "By Löwdin's projections, Ru's d orbitals hold 7.60 electrons. These counts move charge from anions to cations, so they compare only between sites with like neighbours, and to about 0.03 electron."]}, "run_times": {"this_property": ["r²SCAN single point with electric field gradients (4 atoms, 25×25×25 k-mesh, spin-polarised): 33 s on 16 vCPUs (AMD EPYC).", "r²SCAN single point with electric field gradients (4 atoms, 18×18×18 k-mesh, spin-polarised): 1.9 min on 4 vCPUs (Intel Xeon).", "r²SCAN single point (4 atoms, 15×15×15 k-mesh, spin-polarised): 73 s on 4 vCPUs (Intel Xeon).", "Together these used 21 vCPU-minutes."]}}